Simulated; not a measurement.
{"material": "amorphous Si₆₃Al₃₇ oxynitride with 24% N", "nominal_atomic_percent": {"Al": 14.12, "N": 14.84, "O": 47.0, "Si": 24.04}, "how_its_cells_were_made": "The learned potential PET-MAD-S 1.6 cooled 6 melts of about 101 atoms (starting temperature 3500 to 4300 K) at 78 to 96 K/ps, with its pressure corrected to DFT's, to 45% of their starting temperature, and then to 300 K in a few ps. VASP, in r²SCAN+rVV10 without spin, then relaxed each glass's atoms and volume at 0 K. Springs kept the hot anions from pairing. So fast a quench leaves more disorder than a real glass has, and the composition may really crystallise or unmix.", "cell": "Number 1 of 6. One cell's values scatter about the glass's.", "atoms_in_the_cell": {"Al": 15, "N": 15, "O": 48, "Si": 24}, "structure": {"method": "A learned potential's quench, last relaxed in r²SCAN+rVV10 by our DFT code.", "cubic_cell_side_angstrom": 10.657, "positions_angstrom": {"Al": [[5.96, 3.56, 7.79], [0.02, 8.63, 4.87], [7.13, 6.58, 1.05], [8.93, 2.31, 3.08], [8.91, 3.22, 7.16], [2.28, 5.92, 5.88], [10.04, 6.92, 0.12], [1.49, 9.98, 7.13], [3.3, 3.88, 0.45], [6.39, 2.04, 5.38], [4.36, 0.09, 3.11], [0.22, 6.11, 3.53], [2.74, 7.46, 8.0], [0.63, 9.62, 10.04], [4.45, 0.88, 7.21]], "N": [[2.23, 10.33, 0.17], [10.09, 3.4, 0.4], [10.07, 1.97, 6.44], [0.55, 5.66, 10.05], [8.04, 1.33, 4.48], [8.38, 5.69, 10.17], [8.86, 1.31, 1.57], [2.85, 1.05, 2.65], [6.92, 7.68, 9.37], [4.86, 3.52, 1.49], [2.01, 9.03, 8.64], [4.77, 2.59, 6.52], [4.46, 8.86, 10.06], [9.52, 10.0, 4.68], [9.62, 8.49, 9.38]], "O": [[10.41, 5.79, 1.82], [3.39, 10.27, 6.52], [3.6, 4.92, 6.2], [8.15, 9.6, 7.37], [2.89, 7.67, 6.08], [6.61, 5.22, 7.99], [4.07, 0.48, 8.82], [8.57, 6.98, 7.35], [0.51, 8.29, 0.71], [9.55, 4.76, 6.61], [7.43, 3.56, 0.61], [2.97, 4.66, 9.55], [8.47, 7.81, 0.92], [0.0, 1.62, 3.84], [3.05, 2.23, 10.64], [10.34, 0.5, 10.09], [5.53, 7.24, 1.2], [0.87, 1.61, 1.44], [4.32, 6.9, 8.37], [10.61, 8.73, 6.82], [7.58, 10.11, 10.57], [0.84, 7.77, 3.36], [0.86, 10.0, 2.64], [6.94, 9.32, 5.03], [1.67, 6.08, 7.63], [3.72, 3.49, 4.05], [1.37, 0.91, 7.74], [7.41, 10.05, 2.58], [4.93, 9.85, 1.77], [6.12, 0.52, 6.54], [7.26, 3.0, 6.63], [5.34, 1.49, 3.74], [2.97, 8.11, 1.76], [1.3, 5.4, 4.61], [4.05, 9.37, 4.16], [8.6, 3.22, 8.87], [9.8, 6.94, 4.92], [7.55, 5.68, 5.12], [1.92, 4.3, 1.46], [5.64, 3.01, 9.44], [1.52, 9.62, 5.26], [5.62, 8.84, 7.41], [0.95, 3.56, 8.13], [8.9, 3.96, 3.59], [6.32, 3.66, 3.94], [6.22, 1.32, 0.93], [2.08, 2.67, 5.92], [7.32, 5.74, 2.51]], "Si": [[4.95, 3.05, 3.12], [7.93, 10.23, 4.1], [8.11, 8.66, 10.22], [1.54, 4.93, 8.87], [9.3, 8.52, 7.73], [5.99, 2.84, 0.36], [3.53, 3.41, 5.68], [7.56, 6.21, 8.77], [7.51, 4.8, 3.74], [1.19, 0.89, 2.93], [10.12, 1.67, 0.5], [4.49, 8.47, 1.09], [6.72, 9.67, 6.6], [0.53, 4.68, 0.8], [8.65, 3.97, 10.28], [7.48, 0.37, 1.26], [2.49, 1.13, 0.93], [1.45, 8.6, 2.03], [0.99, 2.31, 7.08], [8.88, 6.02, 5.95], [3.26, 9.96, 9.55], [9.66, 1.0, 5.15], [3.11, 9.16, 5.38], [5.32, 8.06, 8.85]]}}, "density": {"method": "The volume that VASP's r²SCAN+rVV10 gave after the learned potential's quench.", "known_error": "It was 4% from the measured density (root mean square) in 45 oxide glasses and dense films.", "g_per_cm3": 2.82}, "thermal_conductivity": {"method": "Calculated by the harmonic theory of Allen and Feldman, in r²SCAN+rVV10 without spin, by our plane-wave PAW DFT code. That relaxed the cell's atoms again at its volume, to 0.003 eV/Å, and found its force constants by perturbation theory, at 500 eV and Γ. They were interpolated to 4×4×4 wavevectors, with the long-ranged forces of the Born charges. A mode's diffusivity sums its couplings to the others by the heat flux, and we gave that sum's delta function a Gaussian's standard deviation of 1.5 meV, which is four spacings of the lower half of the modes. The modes have Bose–Einstein statistics, and the structure is frozen at every temperature. Anharmonicity, the long free paths of sound waves, any electrons' heat and a film's interfaces are left out.", "known_error": "It usually reads low, and it failed its check on films. For about 55 bulk oxide glasses at room temperature, it gave a median 0.8 of the measured value, and 0.65 to 1.1 for eight in ten. About a quarter of those were measured as diffusivities, which we multiplied by our own heat capacities. For 19 oxide and nitride films the median was 0.8 too, but that range was 0.5 to 1.6, and it predicted the changes between one laboratory's films no better than assuming none. In–Zn and In–Ga–Zn oxides read 0.45 to 0.75, and no oxide of Hf or Zr could be checked. Other temperatures are nearly unchecked, and the cold values can be much lower still, as Si₃N₄'s was at 100 K.", "cautions": ["Some of these results are doubtful; see the notes after them."], "at_300_k_w_per_m_k": 1.11, "along_x_y_and_z_at_300_k_w_per_m_k": [1.08, 1.07, 1.17], "by_temperature_w_per_m_k": {"100 K": 0.471, "150 K": 0.709, "200 K": 0.883, "250 K": 1.01, "300 K": 1.11, "400 K": 1.24, "500 K": 1.32, "600 K": 1.37}, "notes_on_the_results": {"cautions": ["In this cell, halving or doubling the Gaussian changes the value at 100 K by 12%."]}}, "dielectric_response": {"method": "Perturbation theory in r²SCAN+rVV10 by our DFT code, on a shifted 2×2×2 mesh, with the ions' part from the harmonic modes at Γ. One soft mode can dominate that part in a cell.", "known_error": "These weren't themselves checked against measurements. In 356 oxide cells both constants were a median 2% above those of a method in VASP, whose static constant erred by about 25% against measured oxides. That one was 1.6 to 1.8 times too high for five of nine films with much La or Zr, and only 0.4 to 0.6 of the four highest measured constants, those of Nb₂O₅, SrTa₂O₆, LaLuO₃ and a bismuth borate.", "electronic_dielectric_constant": 2.85, "static_dielectric_constant": 6.49, "mean_born_charges_e": {"Al": 2.82, "N": -2.11, "O": -1.8, "Si": 3.15}}, "run_times": ["r²SCAN+rVV10 relaxation, perturbation theory with a field and Allen–Feldman sums in our DFT code (102 atoms): 380 s on 16 vCPUs (AMD EPYC)."]}